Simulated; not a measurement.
{"formula": "Cs2CdSn3Se8", "space_group": "P2_12_12_1", "property": "point defect", "of": {"defect": "Li on Cd's site"}, "method": {"name": "r²SCAN+rVV10 supercell at one k-point, searched from several starting structures in PBEsol, corrected for its size, and set against HSE06's band edges", "program": "VASP 6.6.1, with our DFT code for the band edges and the permittivity, and pydefect 0.10.1 for the correction", "known_error": "Twenty-four acceptors' levels were 0.26 eV from measured ones on average, and mostly too deep, and localised holes were up to 0.8 eV too deep; formation energies were 0.5 eV off for Schottky and Frenkel pairs, nearly all in halides, and a like calculation of neutral oxygen vacancies was 0.8 eV off."}, "notes": ["Only the nearest neighbours are listed, so longer bonds may be left out.", "The remaining notes are on the crystal's structure and ground state.", "The gap in r²SCAN+rVV10 is typically 20 to 30% too narrow, by our tests."], "caution": "Some of these results are doubtful; see the notes after them.", "structure": {"cell": {"a": 7.962, "b": 12.67, "c": 18.559}, "sites": [["Cs", "4a", 0.2442, 0.1844, 0.1565], ["Cs", "4a", 0.249, 0.8787, 0.0499], ["Cd", "4a", 0.0169, 0.9978, 0.3461], ["Sn", "4a", 0.0077, 0.479, 0.6535], ["Sn", "4a", 0.2341, 0.4258, 0.9847], ["Sn", "4a", 0.2393, 0.4433, 0.3231], ["Se", "4a", 0.0088, 0.1163, 0.9499], ["Se", "4a", 0.0151, 0.107, 0.7376], ["Se", "4a", 0.0253, 0.8751, 0.2298], ["Se", "4a", 0.0337, 0.8682, 0.4587], ["Se", "4a", 0.2358, 0.6323, 0.1588], ["Se", "4a", 0.2352, 0.6239, 0.9542], ["Se", "4a", 0.2411, 0.8596, 0.8506], ["Se", "4a", 0.2411, 0.6418, 0.3546]], "relaxed_in": "r²SCAN+rVV10", "starting_structure": "a measured one from the Crystallography Open Database"}, "values": {"host_band_gap_eV": 2.02, "stable_charges": [0, -1], "further_charges_may_be_stable": true, "transition_levels": [{"charges": "0/-1", "above_valence_band_eV": 0.82, "below_conduction_band_eV": 1.2, "kind": "hole localised at the defect"}], "formation_energy_with_fermi_level_at_valence_band_top_eV": {"0": 0.74, "-1": 1.56}, "formation_energy_with_fermi_level_in_mid_gap_eV": 0.55, "growth_for_these_energies": {"favours_the_defect": "most", "chemical_potentials_from_elements_at_0_K_eV": {"Li": -2.2, "Cd": -1.56}, "in_equilibrium_with": ["solid SnSe₂ from the Materials Project", "solid CsSnSe₃ from the Materials Project", "solid Cs₂Li₂SnSe₄ from our own calculations"]}, "unpaired_electrons": {"0": 1, "-1": 0}, "capture_of_a_carrier": {"charge_before": 0, "captures": "electron", "zero_phonon_line_eV": 1.19, "relaxation_energy_eV": 0.81, "mean_phonon_energy_meV": 16, "huang_rhys_factor": 49.9, "classical_barrier_to_nonradiative_capture_eV": 0.05, "emission_peak_if_radiative_eV": null, "emission_width_at_300_K_eV": null}}, "ground_state": {"method": "r²SCAN+rVV10", "program": "our DFT code", "energy_above_hull_meV_per_atom": 0, "magnetic_order": "none"}, "notes_on_the_results": {"notes": ["Charges from +1 to −1 were calculated, in a supercell of 112 atoms whose images lie 15.0 Å apart. There, at one mean-value k-point, away from Γ, VASP relaxed nine defect structures with PBEsol, and then, with r²SCAN+rVV10, the best at each charge that the defect held. A relaxation stops, often at its first step in the second functional, once it is predicted to gain under 4 meV more in the first or 8 meV in the second, and that gain is counted. One that runs out of steps may have up to 50 meV left. The size correction (after Kumagai and Oba) uses a static permittivity taken as 7.8 to 11.7 by axis. In our DFT code's perturbation theory with r²SCAN a polar vibration is too near zero in frequency to fix the permittivity, and that vibration is taken as real and very soft.", "Aligned by the mean electrostatic potential, HSE06's valence-band top lies 0.27 eV below r²SCAN+rVV10's, and its conduction-band bottom 0.23 eV above r²SCAN+rVV10's, whose gap is 1.52 eV with the supercell's settings. These values leave out spin–orbit coupling, which narrows the ground state's gap by 0.08 eV. Unless it is said below, a deep level stays put while those edges move, so its depth changes by that edge's shift.", "At the level (0/−1) the hole is localised on a pair of Se that were 4.34 Å apart. Its energy is taken from the orbital that it empties, in the distorted cell with that orbital filled, since r²SCAN would spread it out, and moves with the valence-band top from r²SCAN to HSE06. It isn't known whether the defect can turn positive, since no starting structure put a second hole into the first one's distortion.", "At a charge of −1, it has 4 Se at 2.54 to 2.61 Å, where Cd had 4 Se at 2.65 Å. At a charge of 0 the defect has the localised hole. It is shared by two Se, which close from 4.34 to 3.35 Å and hold 46% and 36% of its orbital.", "At a charge of 0 the defect can capture an electron from the conduction-band bottom, which frees 1.19 eV. The atoms then move, by 14.6 amu^½ Å in mass-weighted distance, and give 0.81 eV to phonons, so the emission peaks at 0.39 eV. Of that relaxation, 0.08 eV is the correction for the cell's size, mostly for the ions' polarisation beyond it. The motion and its forces are only those within the cell. By the forces that set off that motion, the phonons' mean energy is 16 meV, and so the Huang–Rhys factor is 50. That makes the band 0.27 eV wide at half its height in the cold, and 0.49 eV at 300 K. The two states' parabolas cross 0.05 eV up, which is the classical barrier to capture without light. Any error in HSE06's gap passes into these energies. Stiff modes rule the phonons' mean energy, so the Huang–Rhys factor is a lower bound. By these energies so much of what the capture frees goes to phonons that it would hardly give light, so its peak and width are only for information. In our tests in GaN, this method's emission peaks were 0.15 to 0.9 eV too low.", "With the Fermi level less than 0.45 eV below the conduction-band bottom its energy is below zero, so it would form until it had pushed the Fermi level back."]}, "run_times": {"this_property": ["Our DFT code, r²SCAN single point, 2 runs (56 atoms): 22 s (6 k-points) and 2.6 min (24 k-points) on 16 vCPUs.", "Our DFT code, r²SCAN single point with band energies, 3 runs (56 atoms, 6 k-points): from 2.4 min (bands at 27 k-points) to 6.4 min (bands at 14 k-points) on 16 vCPUs (Intel Xeon), summing to 13 min.", "Our DFT code, HSE06 single point with band energies (56 atoms, 4 k-points, bands at 1 k-point): 24 min on 32 vCPUs (Intel Xeon).", "Our DFT code, r²SCAN single point with band energies (56 atoms, 18 k-points, bands at 4 k-points): 55 s on 16 vCPUs (AMD EPYC).", "Our DFT code, r²SCAN DFPT Γ-point phonons, permittivity and Born charges with their ground state (56 atoms, 12 k-points, 24-point k-mesh for the density and further k-points of its own for the field's response): 31 min on 16 vCPUs (AMD EPYC).", "pydefect, finite-size charge corrections, 17 runs: 2 to 3 s each on 4 vCPUs (AMD EPYC), summing to 49 s.", "Its runs, timed or not, include those on the perfect crystal, and any on an element, but not those behind its hull of competing phases."]}}